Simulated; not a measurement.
{"material": "amorphous Ge₂₂Se₅₃Te₂₅", "nominal_atomic_percent": {"Ge": 22.0, "Se": 53.0, "Te": 25.0}, "how_its_cells_were_made": "A learned potential (a NEP) cooled 6 melts of about 100 atoms (starting temperature 1200 K) at 0.7 K/ps, under 0.3 GPa, and another, PET-MAD, annealed them. VASP, in r²SCAN+rVV10 without spin, then relaxed each glass's atoms and volume at 0 K. The melts were cooled under a load, which was chosen to bring six trial glasses near their measured densities. So fast a quench leaves more disorder than a real glass has, and the composition may really crystallise or unmix.", "cells": 6, "density": {"method": "The volume that VASP's r²SCAN+rVV10 gave after the learned potential's quench.", "known_error": "It was about 4% under the measured density in 32 chalcogenide glasses and films.", "g_per_cm3": 4.59}, "thermal_conductivity": {"method": "Calculated by the harmonic theory of Allen and Feldman, in r²SCAN+rVV10 without spin, by our plane-wave PAW DFT code. That relaxed each cell's atoms again at its volume, to 0.003 eV/Å, and found its force constants by perturbation theory, at 300 eV and Γ. They were interpolated to 4×4×4 wavevectors, with the long-ranged forces of the Born charges. Those forces are left out in cells 2, 3 and 4, where the filled and empty levels at that k-point, which may be a defect's, lie within 0.5 eV, and the levels there are smeared by 0.05 eV. A mode's diffusivity sums its couplings to the others by the heat flux, and we gave that sum's delta function a Gaussian's standard deviation of 0.34 to 0.35 meV, which is four spacings of the lower half of the modes. The modes have Bose–Einstein statistics, and the structure is frozen at every temperature. Anharmonicity, the long free paths of sound waves, any electrons' heat and a film's interfaces are left out.", "known_error": "It usually reads low, and it failed its check on changes. For about 35 chalcogenide glasses and films at room temperature, it gave a median of about 0.75 of the measured value, and 0.6 to 1.15 for eight in ten. Most bulk selenides read about 0.7, as did Ge₂Sb₂Te₅, the best-measured film, while one laboratory's films and two Te-rich glasses mostly read high. It followed the changes among bulk Ge–Ga–Se glasses, but among like tellurides it did worse than assuming none. Other temperatures are unchecked, and many such glasses soften or crystallise below 600 K.", "numerical_tests": "In tests on about ten chalcogenide cells, another k-point moved the value at 300 K by up to 4%, and the recommended 500 eV by about 1% at most. Leaving out the Born charges' forces lowered it by 2 to 6%. VASP's force constants, with our own sum, gave 7% more in one cell. Twice the atoms moved GeSe₂'s by −1 ± 3%.", "cautions": ["Some of these results are doubtful; see the notes after them."], "at_300_k_w_per_m_k": 0.127, "its_standard_error_over_the_cells": 0.004, "by_cell_at_300_k_w_per_m_k": {"1": 0.119, "2": 0.135, "3": 0.114, "4": 0.138, "5": 0.131, "6": 0.125}, "thermal_diffusivity_at_300_k_mm2_per_s": 0.104, "by_temperature_w_per_m_k": {"100 K": 0.117, "150 K": 0.123, "200 K": 0.125, "250 K": 0.126, "300 K": 0.127, "400 K": 0.128, "500 K": 0.128, "600 K": 0.128}, "notes_on_the_results": {"cautions": ["In cell 3, some interpolated modes away from Γ are imaginary, and are left out."]}}, "minimum_thermal_conductivity": {"method": "Cahill and Pohl's formula, for comparison, with the speeds of sound from Voigt's averages of VASP's r²SCAN+rVV10 elastic constants. For those a learned potential proposed how the ions follow a strain.", "known_error": "It reads high. For about 35 chalcogenides, the value at 300 K was a median 1.3 times the measured one, and 1.1 to 2.1 for eight in ten. Such cells' Young's moduli average about 14% under the measured ones, so the speeds are probably a little low.", "longitudinal_and_transverse_speeds_km_per_s": [2.12, 1.16], "at_300_k_w_per_m_k": 0.24, "at_high_temperature_w_per_m_k": 0.24}, "thermodynamics": {"method": "Our harmonic sums over the same r²SCAN+rVV10 modes of our DFT code, at constant volume.", "known_error": "They weren't checked against measurements. They leave out anharmonicity, expansion, the glass transition and the configurational entropy.", "heat_capacity_j_per_g_k": {"100 K": 0.199, "150 K": 0.233, "200 K": 0.25, "250 K": 0.259, "300 K": 0.265, "400 K": 0.27, "500 K": 0.273, "600 K": 0.274}, "vibrational_entropy_at_300_k_j_per_k_and_mole_of_atoms": 43.2, "zero_point_energy_mev_per_atom": 25.3}, "vibrations": {"method": "Our sums over the same harmonic r²SCAN+rVV10 modes and Allen–Feldman diffusivities of our DFT code, with the cells pooled. A participation ratio is 1 where all atoms share a mode's energy equally.", "known_error": "They weren't checked against measurements. In four cells of various glasses, VASP's wavenumbers agreed within about 5 cm⁻¹ (root mean square). So small a cell describes the lowest band poorly, and overstates a localised mode's participation ratio.", "columns": ["per cent of the modes", "their mean diffusivity in mm²/s", "per cent of the conductivity at 300 K", "their mean participation ratio at Γ", "per cent of the infrared intensity at Γ, by the Born charges of cells 1, 5 and 6"], "by_wavenumber_per_cm": {"0 to 20": [3.4, 0.409, 14.0, 0.36, 0.2], "20 to 40": [10.1, 0.262, 26.4, 0.43, 0.7], "40 to 60": [11.7, 0.179, 20.9, 0.42, 1.8], "60 to 80": [12.3, 0.134, 16.3, 0.43, 3.1], "80 to 100": [11.0, 0.095, 10.3, 0.39, 4.1], "100 to 120": [7.0, 0.064, 4.4, 0.33, 2.2], "120 to 140": [4.0, 0.04, 1.5, 0.21, 1.8], "140 to 160": [2.3, 0.01, 0.2, 0.09, 1.7], "160 to 180": [4.2, 0.01, 0.4, 0.09, 2.9], "180 to 200": [5.1, 0.015, 0.7, 0.11, 5.4], "200 to 220": [5.2, 0.011, 0.5, 0.08, 5.1], "220 to 240": [3.8, 0.008, 0.3, 0.06, 7.6], "240 to 260": [5.5, 0.024, 1.2, 0.13, 28.7], "260 to 280": [5.9, 0.029, 1.5, 0.14, 18.6], "280 to 300": [5.5, 0.021, 1.0, 0.12, 10.3], "300 to 320": [2.9, 0.014, 0.3, 0.09, 4.9], "320 to 340": [0.3, 0.004, 0.0, 0.05, 1.0]}}, "dielectric_response": {"method": "Perturbation theory in r²SCAN+rVV10 by our DFT code, on one shifted k-point, with the ions' part from the harmonic modes at Γ. One soft mode can dominate that part in a cell, so these are medians over cells 1, 5 and 6.", "known_error": "These weren't checked against measurements, and defect levels in a quenched cell's gap can inflate them. In 99 chalcogenide cells the electronic constant was a median 6% above that of a method in VASP, and the static one 9%. In cells 1 and 6, the program warned that the k-points may be too few for this response.", "electronic_dielectric_constant": 8.12, "static_dielectric_constant": 11.6, "mean_born_charges_e": {"Ge": 2.47, "Se": -1.09, "Te": 0.19}}, "run_times": ["r²SCAN+rVV10 relaxation, perturbation theory with a field and Allen–Feldman sums in our DFT code, 3 runs (100 atoms): 1,106 to 3,204 s each on 16 vCPUs (AMD EPYC).", "r²SCAN+rVV10 relaxation, perturbation theory and Allen–Feldman sums in our DFT code, 3 runs (100 atoms): 1,269 to 2,909 s each on 16 vCPUs (AMD EPYC)."]}